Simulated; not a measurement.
{"material": "Ba₀.₅Sr₀.₅TiO₃/Ba₀.₅Ca₀.₅HfO₃ on K₀.₅Ag₀.₅NbO₃(001)", "family": "junctions of perovskite oxides", "design": {"substrate": "K0.5Ag0.5NbO3", "face": "001", "first": "Ba0.5Sr0.5TiO3", "second": "Ba0.5Ca0.5HfO3"}, "junction": "Ba₀.₅Sr₀.₅TiO₃/Ba₀.₅Ca₀.₅HfO₃ on K₀.₅Ag₀.₅NbO₃(001)", "structure": "perovskite", "substrate": "K₀.₅Ag₀.₅NbO₃", "face": "(001)", "method": {"program": "dft", "version": "0.2.0 for most permittivities and relaxations of superlattices", "settings": "PAW at 520 eV. Each layer is relaxed in r²SCAN as a strained bulk crystal. Its band edges are those of a dielectric-dependent hybrid, which is PBE0 with its share of exact exchange set once to the inverse of the layer's electronic permittivity in r²SCAN. r²SCAN adds the shifts from a finer k-mesh and from spin–orbit coupling. The potentials at the atoms of an r²SCAN superlattice line up the two layers, whose middles are held while the interfaces relax, and the barriers are the mean of its two interfaces'."}, "check_against_measurements": {"summary": "The barrier for holes was compared with five measured junctions (Schafranek et al., 2011; Treske et al., 2015; Baniecki et al., 2017; Kim et al., 2019; Hoffmann et al., 2026), which are too few for a verdict. Two of the five are photoemission values that their authors think 0.3 and 0.4 eV too small, and two more junctions were left out since laboratories disagree. Its mean error was 0.58 eV in a value, more than the measured values' mean size of 0.34 eV, and 0.43 eV in a change between two junctions, which beats predicting no change (0.73 eV) only through one of the five. Two barriers calculated as 1.1 eV were measured as 0.16 and 0.30 eV, and one calculated as −0.54 eV as 0.15 eV. HSE06, which hadn't been chosen beforehand, did better on the same five, with 0.37 eV in a value and 0.16 eV in a change. The barrier for electrons did worse than predicting no change, with a mean error of 1.2 eV on six junctions, whose values were derived from valence offsets and gaps, or from tunnelling fits that their authors call underestimates (Kim et al., 2017 and 2019; Cho et al., 2021). Alloys and the gaps are unchecked.", "properties": {"barrier for holes": {"bar": "missed, with too few cases, an error in a change of 0.43 eV, against a bar of 0.35 and 0.73 for predicting no change, and an error in a value of 0.58 eV, against a bar of 0.17", "least_change_taken_as_resolved": "0.75 eV"}}, "failed": {"barrier for electrons": "an error in a change of 0.83 eV, against a bar of 0.13 and 0.27 for predicting no change"}}, "warnings": "An alloy is one small ordered cell, the interfaces are undoped, and the atoms don't vibrate. Whether a layer could be grown, or would relax its strain, separate or take another structure, is untested. Each bulk layer keeps a centre of inversion, so a ferroelectric is calculated unpolarised. The superlattice's free planes can polarise. In five junctions with a titanate, barring their moves in the plane changed the r²SCAN line-up by up to 0.05 eV. Relaxed in the DFT code's r²SCAN, eleven alloys' lattice constants lay from 0.1% below to 0.8% above the interpolated ones, so an alloy's strains can be out by that much. Two B cations in equal amounts are in rock-salt order, whose gap may be far from a random alloy's. The layers share an AO plane at one interface and a BO₂ plane at the other, and the barriers are the mean of the two. Those planes leave no charge even where the cations' valences differ, so any electron gas is left out.", "definitions": "The barrier for electrons is the second layer's conduction edge less the first's, and that for holes is the first's valence edge less the second's. Of the four methods, the last is the result, and the only one that the check against measurements speaks of. The substrate only sets the lattice in the plane. Strain is positive under tension, against a lattice that in an alloy is interpolated linearly between calculated ones.", "barriers_from_the_first_layer_into_the_second_eV": {"r²SCAN": {"electrons": 1.853, "holes": 0.222}, "HSE06": {"electrons": 1.791, "holes": 0.262}, "dielectric-dependent hybrid": {"electrons": 2.011, "holes": 0.619}, "that hybrid with spin–orbit coupling": {"electrons": 1.997, "holes": 0.594}}, "calculated_alignment": "straddling (type I)", "layers": [{"material": "Ba₀.₅Sr₀.₅TiO₃", "is_an_ordered_model_of_an_alloy": true, "strains_along_the_cell_vectors_in_the_plane_percent": [0.3, 0.3], "principal_strains_in_the_plane_percent": [0.3, 0.3], "strain_along_the_growth_percent": -0.22, "mean_bonds_A": {"Ti–O": 1.978}, "mean_B_O_B_angles_degrees": {"in the plane": 178.2, "across the plane": 180.0}, "electronic_permittivity_r2scan": 5.85, "share_of_exact_exchange": 0.171, "orbitals_of_the_edges_r2scan": {"valence": {"O 2p": 1.0}, "conduction": {"Ti 3d": 0.999}}, "gap_eV": {"r²SCAN": 2.195, "HSE06": 3.257, "dielectric-dependent hybrid": 3.284, "that hybrid with spin–orbit coupling": 3.271}, "structure_before_relaxing_A": {"symbols": ["O", "O", "O", "O", "O", "O", "O", "O", "O", "O", "O", "O", "Ti", "Ti", "Ti", "Ti", "Ba", "Sr", "Ba", "Sr"], "cell": [[5.603, 0.0, 0.0], [0.0, 5.603, 0.0], [0.0, 0.0, 7.88561]], "positions": [[1.260675, 1.540825, -0.197135], [4.062175, 1.260675, 0.197135], [1.540825, 4.342325, -0.197135], [4.342325, 4.062175, 0.197135], [0.280157, 0.0, 1.971402], [2.521343, 2.8015, 1.971402], [1.260675, 1.540825, 4.13994], [4.062175, 1.260675, 3.74567], [1.540825, 4.342325, 4.13994], [4.342325, 4.062175, 3.74567], [-0.280157, 0.0, 5.914207], [3.081657, 2.8015, 5.914207], [0.0, 0.0, 0.0], [2.8015, 2.8015, 0.0], [0.0, 0.0, 3.942805], [2.8015, 2.8015, 3.942805], [2.8015, 0.0, 1.971402], [0.0, 2.8015, 1.971402], [2.8015, 0.0, 5.914207], [0.0, 2.8015, 5.914207]]}, "structure_after_relaxing_A": {"symbols": ["O", "O", "O", "O", "O", "O", "O", "O", "O", "O", "O", "O", "Ti", "Ti", "Ti", "Ti", "Ba", "Sr", "Ba", "Sr"], "cell": [[5.603, 0.0, 0.0], [0.0, 5.603, 0.0], [0.0, 0.0, 7.882556]], "positions": [[1.379086, 1.422421, 7.882349], [4.224198, 1.422695, 0.000471], [1.378802, 4.180305, 7.882085], [4.223914, 4.180579, 0.000207], [0.000419, -0.000209, 1.970639], [2.800905, 2.801601, 1.970639], [1.379086, 1.422421, 3.941485], [4.224198, 1.422695, 3.940807], [1.378802, 4.180305, 3.941749], [4.223914, 4.180579, 3.941071], [5.602581, 0.000209, 5.911917], [2.802095, 2.801399, 5.911917], [-0.0, 0.0, 0.0], [2.8015, 2.8015, 0.0], [-0.0, 0.0, 3.941278], [2.8015, 2.8015, 3.941278], [2.801516, -6.1e-05, 1.970639], [-1e-06, 2.801551, 1.970639], [2.801484, 6.1e-05, 5.911917], [1e-06, 2.801449, 5.911917]]}}, {"material": "Ba₀.₅Ca₀.₅HfO₃", "is_an_ordered_model_of_an_alloy": true, "strains_along_the_cell_vectors_in_the_plane_percent": [-2.96, -2.96], "principal_strains_in_the_plane_percent": [-2.96, -2.96], "strain_along_the_growth_percent": 3.01, "mean_bonds_A": {"Hf–O": 2.073}, "mean_B_O_B_angles_degrees": {"in the plane": 152.7, "across the plane": 159.7}, "electronic_permittivity_r2scan": 4.25, "share_of_exact_exchange": 0.235, "orbitals_of_the_edges_r2scan": {"valence": {"O 2p": 0.967, "Hf 4f": 0.008, "Ba 5p": 0.021}, "conduction": {"O 2p": 0.038, "Hf 5d": 0.961}}, "gap_eV": {"r²SCAN": 4.269, "HSE06": 5.31, "dielectric-dependent hybrid": 5.915, "that hybrid with spin–orbit coupling": 5.861}, "structure_before_relaxing_A": {"symbols": ["O", "O", "O", "O", "O", "O", "O", "O", "O", "O", "O", "O", "Hf", "Hf", "Hf", "Hf", "Ba", "Ca", "Ba", "Ca"], "cell": [[5.603, 0.0, 0.0], [0.0, 5.603, 0.0], [0.0, 0.0, 8.314633]], "positions": [[1.260675, 1.540825, -0.207857], [4.062175, 1.260675, 0.207857], [1.540825, 4.342325, -0.207857], [4.342325, 4.062175, 0.207857], [0.280161, 0.0, 2.078658], [2.521339, 2.8015, 2.078658], [1.260675, 1.540825, 4.365174], [4.062175, 1.260675, 3.949459], [1.540825, 4.342325, 4.365174], [4.342325, 4.062175, 3.949459], [-0.280161, 0.0, 6.235975], [3.081661, 2.8015, 6.235975], [0.0, 0.0, 0.0], [2.8015, 2.8015, 0.0], [0.0, 0.0, 4.157316], [2.8015, 2.8015, 4.157316], [2.8015, 0.0, 2.078658], [0.0, 2.8015, 2.078658], [2.8015, 0.0, 6.235975], [0.0, 2.8015, 6.235975]]}, "structure_after_relaxing_A": {"symbols": ["O", "O", "O", "O", "O", "O", "O", "O", "O", "O", "O", "O", "Hf", "Hf", "Hf", "Hf", "Ba", "Ca", "Ba", "Ca"], "cell": [[5.603, 0.0, 0.0], [0.0, 5.603, 0.0], [0.0, 0.0, 8.411791]], "positions": [[1.092802, 1.708694, 8.021047], [3.934622, 1.133124, 0.000194], [1.668378, 4.469876, 8.411597], [4.510198, 3.894306, 0.390744], [0.156564, 0.341927, 2.102948], [2.459336, 2.64522, 2.102948], [1.092802, 1.708694, 4.596639], [3.934622, 1.133124, 4.205701], [1.668378, 4.469876, 4.206089], [4.510198, 3.894306, 3.815152], [5.446436, -0.341927, 6.308843], [3.143664, 2.95778, 6.308843], [-0.0, -0.0, -0.0], [2.8015, 2.8015, -0.0], [-0.0, -0.0, 4.205895], [2.8015, 2.8015, 4.205895], [2.88011, -0.078631, 2.102948], [0.081397, 2.720035, 2.102948], [2.72289, 0.078631, 6.308843], [-0.081397, 2.882965, 6.308843]]}}], "superlattice": {"thicknesses_A": {"Ba₀.₅Ca₀.₅HfO₃": 23.1, "Ba₀.₅Sr₀.₅TiO₃": 25.6}, "atoms_held": [1, 3, 6, 8, 11, 14, 17, 20, 23, 26, 29, 31, 34, 36, 39, 42, 45, 48, 51, 53, 56, 59, 63, 66, 70, 73, 76, 79, 82, 85, 89, 92, 95, 98, 102, 105, 108, 111, 115, 118], "structure_before_relaxing_A": {"symbols": ["O", "O", "O", "O", "O", "O", "O", "O", "O", "O", "O", "O", "O", "O", "O", "O", "O", "O", "O", "O", "O", "O", "O", "O", "O", "O", "O", "O", "O", "O", "O", "O", "O", "Hf", "Hf", "Hf", "Hf", "Hf", "Hf", "Hf", "Hf", "Hf", "Hf", "Hf", "Ba", "Ba", "Ba", "Ca", "Ca", "Ca", "Ba", "Ba", "Ca", "Ca", "Ca", "O", "O", "O", "O", "O", "O", "O", "O", "O", "O", "O", "O", "O", "O", "O", "O", "O", "O", "O", "O", "O", "O", "O", "O", "O", "O", "O", "O", "O", "O", "O", "O", "O", "O", "O", "O", "O", "O", "O", "Ti", "Ti", "Ti", "Ti", "Ti", "Ti", "Ti", "Ti", "Ti", "Ti", "Ti", "Ti", "Ti", "Ba", "Ba", "Ba", "Sr", "Sr", "Sr", "Ba", "Ba", "Ba", "Ba", "Sr", "Sr", "Sr"], "cell": [[5.603, 0.0, 0.0], [0.0, 5.603, 0.0], [0.0, 0.0, 48.750732]], "positions": [[1.092802, 1.708694, 48.359988], [1.092802, 1.708694, 8.021047], [1.092802, 1.708694, 16.432838], [3.934622, 1.133124, 8.411985], [3.934622, 1.133124, 16.823776], [1.668378, 4.469876, 48.750538], [1.668378, 4.469876, 8.411597], [1.668378, 4.469876, 16.823388], [4.510198, 3.894306, 8.802535], [4.510198, 3.894306, 17.214326], [0.156564, 0.341927, 2.102948], [0.156564, 0.341927, 10.514739], [0.156564, 0.341927, 18.92653], [2.459336, 2.64522, 2.102948], [2.459336, 2.64522, 10.514739], [2.459336, 2.64522, 18.92653], [1.092802, 1.708694, 4.596639], [1.092802, 1.708694, 13.00843], [1.092802, 1.708694, 21.420221], [3.934622, 1.133124, 4.205701], [3.934622, 1.133124, 12.617492], [3.934622, 1.133124, 21.029283], [1.668378, 4.469876, 4.206089], [1.668378, 4.469876, 12.61788], [1.668378, 4.469876, 21.029671], [4.510198, 3.894306, 3.815152], [4.510198, 3.894306, 12.226943], [4.510198, 3.894306, 20.638734], [5.446436, 5.261073, 6.308843], [5.446436, 5.261073, 14.720634], [3.143664, 2.95778, 6.308843], [3.143664, 2.95778, 14.720634], [3.143664, 2.95778, 23.132425], [-0.0, -0.0, 0.0], [-0.0, -0.0, 8.411791], [-0.0, -0.0, 16.823582], [2.8015, 2.8015, 8.411791], [2.8015, 2.8015, 16.823582], [-0.0, -0.0, 4.205895], [-0.0, -0.0, 12.617686], [-0.0, -0.0, 21.029477], [2.8015, 2.8015, 4.205895], [2.8015, 2.8015, 12.617686], [2.8015, 2.8015, 21.029477], [2.88011, 5.524369, 2.102948], [2.88011, 5.524369, 10.514739], [2.88011, 5.524369, 18.92653], [0.081397, 2.720035, 2.102948], [0.081397, 2.720035, 10.514739], [0.081397, 2.720035, 18.92653], [2.72289, 0.078631, 6.308843], [2.72289, 0.078631, 14.720634], [5.521603, 2.882965, 6.308843], [5.521603, 2.882965, 14.720634], [5.521603, 2.882965, 23.132425], [1.379086, 1.422421, 25.102857], [1.379086, 1.422421, 32.985413], [1.379086, 1.422421, 40.867969], [4.224198, 1.422695, 25.103535], [4.224198, 1.422695, 32.986091], [4.224198, 1.422695, 40.868647], [4.224198, 1.422695, 0.000471], [1.378802, 4.180305, 25.102593], [1.378802, 4.180305, 32.985149], [1.378802, 4.180305, 40.867705], [4.223914, 4.180579, 25.103271], [4.223914, 4.180579, 32.985827], [4.223914, 4.180579, 40.868383], [4.223914, 4.180579, 0.000207], [0.000419, 5.602791, 27.073703], [0.000419, 5.602791, 34.956259], [0.000419, 5.602791, 42.838815], [2.800905, 2.801601, 27.073703], [2.800905, 2.801601, 34.956259], [2.800905, 2.801601, 42.838815], [1.379086, 1.422421, 29.044549], [1.379086, 1.422421, 36.927105], [1.379086, 1.422421, 44.809661], [4.224198, 1.422695, 29.043871], [4.224198, 1.422695, 36.926427], [4.224198, 1.422695, 44.808983], [1.378802, 4.180305, 29.044813], [1.378802, 4.180305, 36.927369], [1.378802, 4.180305, 44.809925], [4.223914, 4.180579, 29.044135], [4.223914, 4.180579, 36.926691], [4.223914, 4.180579, 44.809247], [5.602581, 0.000209, 23.132425], [5.602581, 0.000209, 31.014981], [5.602581, 0.000209, 38.897537], [5.602581, 0.000209, 46.780093], [2.802095, 2.801399, 31.014981], [2.802095, 2.801399, 38.897537], [2.802095, 2.801399, 46.780093], [-0.0, -0.0, 25.103064], [-0.0, -0.0, 32.98562], [-0.0, -0.0, 40.868176], [2.8015, 2.8015, 25.103064], [2.8015, 2.8015, 32.98562], [2.8015, 2.8015, 40.868176], [2.8015, 2.8015, 0.0], [-0.0, -0.0, 29.044342], [-0.0, -0.0, 36.926898], [-0.0, -0.0, 44.809454], [2.8015, 2.8015, 29.044342], [2.8015, 2.8015, 36.926898], [2.8015, 2.8015, 44.809454], [2.801516, 5.602939, 27.073703], [2.801516, 5.602939, 34.956259], [2.801516, 5.602939, 42.838815], [5.602999, 2.801551, 27.073703], [5.602999, 2.801551, 34.956259], [5.602999, 2.801551, 42.838815], [2.801484, 6.1e-05, 23.132425], [2.801484, 6.1e-05, 31.014981], [2.801484, 6.1e-05, 38.897537], [2.801484, 6.1e-05, 46.780093], [1e-06, 2.801449, 31.014981], [1e-06, 2.801449, 38.897537], [1e-06, 2.801449, 46.780093]]}, "structure_after_relaxing_A": {"symbols": ["O", "O", "O", "O", "O", "O", "O", "O", "O", "O", "O", "O", "O", "O", "O", "O", "O", "O", "O", "O", "O", "O", "O", "O", "O", "O", "O", "O", "O", "O", "O", "O", "O", "Hf", "Hf", "Hf", "Hf", "Hf", "Hf", "Hf", "Hf", "Hf", "Hf", "Hf", "Ba", "Ba", "Ba", "Ca", "Ca", "Ca", "Ba", "Ba", "Ca", "Ca", "Ca", "O", "O", "O", "O", "O", "O", "O", "O", "O", "O", "O", "O", "O", "O", "O", "O", "O", "O", "O", "O", "O", "O", "O", "O", "O", "O", "O", "O", "O", "O", "O", "O", "O", "O", "O", "O", "O", "O", "O", "Ti", "Ti", "Ti", "Ti", "Ti", "Ti", "Ti", "Ti", "Ti", "Ti", "Ti", "Ti", "Ti", "Ba", "Ba", "Ba", "Sr", "Sr", "Sr", "Ba", "Ba", "Ba", "Ba", "Sr", "Sr", "Sr"], "cell": [[5.603, 0.0, 0.0], [0.0, 5.603, 0.0], [0.0, 0.0, 48.750732]], "positions": [[1.310231, 1.57446, 48.655876], [1.092802, 1.708694, 8.021047], [1.096725, 1.705637, 16.425185], [3.934622, 1.133124, 8.411985], [3.933738, 1.135856, 16.820408], [1.524762, 4.251306, 48.828478], [1.668378, 4.469876, 8.411597], [1.666592, 4.471534, 16.822854], [4.510198, 3.894306, 8.802535], [4.508388, 3.896816, 17.227482], [0.128707, 0.318894, 2.143991], [0.156564, 0.341927, 10.514739], [0.149593, 0.352635, 18.931324], [2.524329, 2.674516, 2.087027], [2.459336, 2.64522, 10.514739], [2.452106, 2.649137, 18.932681], [1.104333, 1.70179, 4.5915], [1.092802, 1.708694, 13.00843], [1.037452, 1.763728, 21.410143], [3.920117, 1.111438, 4.206537], [3.934622, 1.133124, 12.617492], [3.903287, 1.130075, 21.043239], [1.684568, 4.475785, 4.194271], [1.668378, 4.469876, 12.61788], [1.674953, 4.50396, 21.029721], [4.538114, 3.868752, 3.811202], [4.510198, 3.894306, 12.226943], [4.485078, 3.918145, 20.683018], [5.446628, 5.254595, 6.314307], [5.446436, 5.261073, 14.720634], [3.148621, 2.959378, 6.304252], [3.143664, 2.95778, 14.720634], [3.054808, 2.905295, 23.14355], [0.001248, -0.003858, 0.08657], [0.0, 0.0, 8.411791], [-0.001091, 0.003737, 16.825371], [2.8015, 2.8015, 8.411791], [2.798748, 2.803212, 16.825425], [-0.005493, -0.008263, 4.224587], [0.0, 0.0, 12.617686], [0.002104, 0.023305, 21.028223], [2.815301, 2.806168, 4.20684], [2.8015, 2.8015, 12.617686], [2.77245, 2.797907, 21.029471], [2.850249, 5.548675, 2.082701], [2.88011, 5.524369, 10.514739], [2.882004, 5.524876, 18.9286], [0.073552, 2.72486, 2.003247], [0.081397, 2.720035, 10.514739], [0.068216, 2.733784, 18.971781], [2.719131, 0.080747, 6.31027], [2.72289, 0.078631, 14.720634], [5.526792, 2.878232, 6.301911], [5.521603, 2.882965, 14.720634], [5.490572, 2.863724, 23.291781], [1.406706, 1.448851, 24.973114], [1.379086, 1.422421, 32.985413], [1.384752, 1.465166, 40.857153], [4.294154, 1.415075, 25.070468], [4.224198, 1.422695, 32.986091], [4.217698, 1.459987, 40.867739], [4.074155, 1.371671, 0.067904], [1.411252, 4.151415, 25.089034], [1.378802, 4.180305, 32.985149], [1.372885, 4.220705, 40.870671], [4.260915, 4.186903, 25.212856], [4.223914, 4.180579, 32.985827], [4.235774, 4.222826, 40.883543], [4.309835, 4.018801, 0.309886], [0.056449, 5.645827, 27.069331], [0.000419, 5.602791, 34.956259], [0.024894, 5.651865, 42.837959], [2.80816, 2.757934, 27.060295], [2.800905, 2.801601, 34.956259], [2.799308, 2.796862, 42.839243], [1.417544, 1.431855, 29.067447], [1.379086, 1.422421, 36.927105], [1.41834, 1.436856, 44.872012], [4.26394, 1.411862, 29.04115], [4.224198, 1.422695, 36.926427], [4.263564, 1.421317, 44.814941], [1.420108, 4.17047, 29.034297], [1.378802, 4.180305, 36.927369], [1.405068, 4.175489, 44.812165], [4.265086, 4.192806, 29.010461], [4.223914, 4.180579, 36.926691], [4.253759, 4.199336, 44.75359], [5.517124, -0.248274, 23.135838], [5.60861, -0.010341, 31.015013], [5.602581, 0.000209, 38.897537], [5.551284, -0.077569, 46.764823], [2.832512, 2.807964, 31.012011], [2.802095, 2.801399, 38.897537], [2.898647, 2.870852, 46.78953], [-0.097318, -0.012075, 25.080917], [0.0, 0.0, 32.98562], [-0.01083, -0.075951, 40.861613], [2.715531, 2.820012, 25.078152], [2.8015, 2.8015, 32.98562], [2.784774, 2.727771, 40.883923], [2.77414, 2.774304, 0.119526], [-0.081111, 0.003416, 29.033334], [0.0, 0.0, 36.926898], [-0.087579, -0.016979, 44.789224], [2.705003, 2.797265, 29.038887], [2.8015, 2.8015, 36.926898], [2.719843, 2.802788, 44.849769], [2.769813, 5.604252, 27.072559], [2.801516, 5.602939, 34.956259], [2.779861, 5.590755, 42.837179], [5.539955, 2.794436, 27.087755], [5.602999, 2.801551, 34.956259], [5.567894, 2.76633, 42.828612], [2.751124, 0.034949, 23.162343], [2.787452, -0.001356, 31.020038], [2.801484, 6.1e-05, 38.897537], [2.771943, 0.010993, 46.768507], [-0.034131, 2.803186, 31.027172], [1e-06, 2.801449, 38.897537], [-0.047734, 2.799201, 46.742194]]}}, "run_times": ["r²SCAN relaxation of a strained layer in the DFT code, 4 runs (20 atoms): 24 to 61 s each on 16 vCPUs (AMD EPYC, Intel Xeon).", "r²SCAN bands and permittivity of a strained layer in the DFT code, 2 runs (20 atoms): 62 to 139 s each on 16 vCPUs (AMD EPYC, Intel Xeon).", "r²SCAN, HSE06, dielectric-dependent hybrid and spin–orbit levels of a strained layer in the DFT code, 2 runs (20 atoms): 102 to 318 s each on 16 vCPUs (AMD EPYC, Intel Xeon).", "r²SCAN relaxation of the superlattice (120 atoms): 347 s on 16 vCPUs (Intel Xeon)."]}